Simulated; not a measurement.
{"formula": "RbInF4·2H2O", "space_group": "C2/c", "property": "refractive index and optical absorption", "method": {"name": "r²SCAN by independent particles, moved to HSE06's gap, without excitons, local fields, phonons or spin–orbit coupling", "program": "dft", "known_error": "In our tests on 54 crystals with direct gaps over 1.2 eV, it missed the refractive index measured below the gap by 3% on average, while Abbe numbers were about a quarter too high, and absorption near the edge was often only half the measured."}, "notes": ["The onsets share the error of HSE06's gap. In our tests on 19 crystals other than halides to which it gave over 6 eV, HSE06 missed the measured gap, mostly an edge of absorption, by 0.65 eV on average, and was usually too narrow.", "The remaining notes are on the crystal's structure and ground state.", "The gap in r²SCAN is typically 20 to 30% too narrow, by our tests."], "structure": {"cell": {"a": 12.297, "b": 6.473, "c": 9.249, "beta": 125.4}, "sites": [["Rb", "4e", 0, 0.2177, 0.25], ["In", "4c", 0.25, 0.25, 0], ["O", "8f", 0.1255, 0.3742, 0.7323], ["H", "8f", 0.0473, 0.2857, 0.6472], ["H", "8f", 0.1738, 0.4078, 0.6779], ["F", "8f", 0.0792, 0.1581, 0.977], ["F", "8f", 0.2404, 0.4588, 0.5863]], "relaxed_in": "r²SCAN", "starting_structure": "a calculated one from the Open Quantum Materials Database"}, "values": {"refractive_index_at_long_wavelengths": 1.44, "electronic_permittivity": 2.07, "refractive_index_at_589_nm": 1.44, "refractive_index_at_589_nm_by_polarisation": {"along b": 1.44, "nearly perpendicular to the ab plane": 1.44, "at 8° from a": 1.46}, "birefringence_at_long_wavelengths": 0.022, "birefringence_at_589_nm": 0.022, "abbe_number": 87, "onset_of_direct_absorption_at_1_per_μm_eV": 7.74, "onset_above_band_gap_eV": 0.59, "onset_of_direct_absorption_at_10_per_μm_eV": 8.16, "direct_absorption_at_589_nm_per_μm": 0, "efficiency_of_an_ideal_solar_cell_0.5_μm_thick_by_direct_absorption_percent": 0.0}, "ground_state": {"method": "r²SCAN", "program": "dft", "energy_above_hull_meV_per_atom": 0, "magnetic_order": "none"}, "notes_on_the_results": {"notes": ["Every transition is moved up by 1.31 eV, which makes the least direct gap 7.23 eV, as in HSE06. The band gap in HSE06 is 7.15 eV, and without phonons nothing is absorbed between the two.", "The transition across r²SCAN's least direct gap, at Γ, is forbidden or nearly so: its Kane energy 2|p|²/m is under 0.01 eV. The first transition at that point whose mean Kane energy is 1 eV or more lies 0.53 eV higher.", "Direct absorption that is under 1 per μm, but can still matter in a thick piece, begins at the least direct gap of 7.23 eV.", "Some polarisation reaches 1 per μm at 7.65 eV, and at 7.79 eV all of them do, a spread of 0.14 eV. The first polarisation lies at 62° from a and the last at 7° from a, 55° apart.", "Up to 14 eV, the mean ε₂, smoothed by 0.1 eV, has peaks of 1.2 at 9.3 eV, 1.2 at 11.2 eV and 1.5 at 12.5 eV."]}, "run_times": {"this_property": ["HSE06 single point with band energies (24 atoms, 18 k-points, bands at 4 k-points): 24 s on 16 vCPUs (Intel Xeon).", "r²SCAN single point with independent-particle optics (24 atoms, 60 k-points, 138 bands, k·p interpolation between the k-points): 83 s on 4 vCPUs (Intel Xeon).", "r²SCAN single point with independent-particle optics (24 atoms, 60 k-points, 1 k-point for the optics, 47 empty bands): 34 s on 4 vCPUs (Intel Xeon).", "Together these used 14 vCPU-minutes."]}}